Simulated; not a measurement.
{"defect": "Al in place of Mo", "place": "in the electrode's outer plane at interface 1", "stack": "amorphous Al₂O₃ between Mo(110) electrodes", "series": ["The electrode's outermost Mo site at interface 1, in a stack of amorphous Al₂O₃ between Mo(110) electrodes, by what takes it", "Al in place of Mo, in a stack of amorphous Al₂O₃ between Mo(110) electrodes, by its depth"], "model": "The clean cell has 245 atoms and an area of 112 Å², with sides of 10.3 and 10.9 Å. It repeats the electrode and the oxide with no vacuum, so it's a shorted capacitor with two interfaces, whose outer planes of metal are 18.4 Å apart. The electrode is 5 atomic planes of bcc Mo(110). It has r²SCAN's lattice. The oxide has its exact formula, with no further oxygen for the electrode. So thin a glass lies partly in layers along the electrodes. The learned potential PET-MAD melted the oxide and cooled it over 19 ps to its bulk's density, with springs that kept the electrode whole and the layers from mixing. r²SCAN took the lowest of 3 such stacks, moved oxygen between its faces and its middle to let out a frozen charge, tried 56 local disturbances on it (none of the last round lowered it by over 0.06 eV), and relaxed its atoms and period. It is one model, and a real interface has many structures. A barrier comes from a straight line through the oxide's inner potentials, extended towards the metal, though in a glass they can bend. ", "method": "Plane-wave PAW DFT, with waves that fade out about a cutoff of 510 eV and end at 561, a shifted 2×2×1 k-mesh and 0.2 eV of Gaussian smearing, extrapolated to none. The meta-GGA r²SCAN relaxed all the atoms. The screened hybrid HSE06, the meta-GGA LAK and the GGA PBEsol are single points on its structures. Each functional's last run had a search for lower electronic states, and a free spin unless a note says otherwise. A hybrid gives the oxide the widest gap of these, and is the least suited to the metal. The learned potential PET-MAD relaxed 11 starts at this site. r²SCAN relaxed 1 of the resulting forms. Before r²SCAN's lowest form was chosen, another learned potential relaxed 64 distortions of the best so far, which gave no new form to try. The lattice is the clean stack's. Every formation energy includes r²SCAN's step to a 4×4×1 mesh, which is +0.06 eV. The oxide's band edges are its bulk's in the same functional, lined up by the potential at its inner atoms. A glass's lie in the tails of its bands. The cell is neutral, so any charge on the defect comes from the electrodes, whose Fermi level sets it. Every value is for this cell's 8.9 × 10¹³ defects per cm², with no correction to a lone defect. Inside the oxide that density favours smaller charges, lowers a positive defect's levels and raises a negative one's. No value has vibrations or temperature.", "known_errors": "Against 10 measured barriers for electrons, in stacks with stoichiometric interfaces, HSE06 was 1.34 eV off on average (42% of their size), mostly too low. That failed our check, as it did no better between like cases than predicting no change. Against 8 measured barriers for electrons, in stacks with oxidised interfaces, HSE06 was 0.80 eV off on average (25% of their size), mostly too low. That failed our check, as it did no better between like cases than predicting no change. A defect's shift of the barrier had the measured sign in 9 of 9 cases in HSE06, as a median over sites, though 7 of those medians were under 0.1 eV. No formation energy or size of a shift was checked. Where this model's barriers differ from a real gate's, a defect inside the oxide can take another charge there, and its energy differs by about its charge times that. In r²SCAN, doubling the cell's area (at one k-point) lowered the formation energies of charged defects inside the oxide by 0.07 to 0.21 eV in HfO₂ (four cases, averaging 3.5% of their mean size) and by 0.4 to 0.5 eV in SiO₂ (three, 23%). It moved two in amorphous Al₂O₃ by −0.1 and +0.7 eV, the second of which had rebuilt the small cell's glass, and two at an interface by up to 0.06 eV. A harder search, from other random starts, agreed within 0.02 eV in 22 of 23 sampled cases, and lowered one O vacancy in a glass by 1.4 eV (23%). Both used only PET-MAD. Further starts from another learned potential lowered 5 of 50 cases by over 0.1 eV, by a median of 0.4 eV (19%) and up to 4.8, and the method says whether this case had those. No search annealed, so a lower form can still be missed, above all in a glass.", "notes": ["In LAK the program warned that some Bader basins are unstable, as they can be in a metal, so those atoms' charges are less sure."], "conventions": "A formation energy exchanges atoms with fcc Al and bcc Mo. A solid element has its r²SCAN structure and no spin, and a hybrid's energy for a metal is a doubtful zero. Edges and peaks count from the Fermi level, and the near atoms' places from the defect, with z rising through the oxide from interface 1 to 2. The barrier runs from the Fermi level to the oxide's conduction edge. The bands' shift fades towards a far electrode because the two are shorted. The barrier's shift follows that of the bands back to the nearer interface, and a positive one raises the electrode's effective work function.", "the_site_in_the_clean_stack_in_r²SCAN": [{"atom": "Mo80", "bonds_angstrom": ["Al 2.63", "Mo 2.68", "Mo 2.71", "Mo 2.73", "Mo 2.79", "Al 2.80", "Mo 2.80", "Mo 2.82", "Al 3.09", "Mo 3.18", "Mo 3.20", "Mo 3.21", "Mo 3.23"], "bader_charge": -0.59}], "formation_energy_eV": {"HSE06": -0.69, "LAK": -0.54, "r²SCAN": -0.59, "PBEsol": -0.6}, "electron_barrier_of_the_clean_interface_eV": {"HSE06": 1.88, "LAK": 1.63, "r²SCAN": 1.53, "PBEsol": 1.1}, "shift_of_that_barrier_eV": {"HSE06": -0.23, "LAK": -0.22, "r²SCAN": -0.21, "PBEsol": -0.18}, "agreement_of_the_functionals": {"formation_energy": "the same sign in all, with a spread of 0.15 eV, or 25% of its mean size", "shift_of_the_barrier": "the same sign in all, with a spread of 0.05 eV, or 24% of its mean size"}, "relaxed_structure": {"r²SCAN": {"bonds_angstrom": {"Al246": {"Mo49": 2.71, "Al222": 2.72, "Mo76": 2.72, "Mo67": 2.73, "Mo64": 2.77, "Mo79": 2.77, "Mo71": 2.78, "Mo59": 3.06, "Mo54": 3.11, "Mo78": 3.14, "Mo65": 3.16}}, "new_bonds_between_host_atoms_angstrom": {"Al160–O196": 2.01}, "largest_move_of_a_host_atom_angstrom": {"within 5 Å": 1.17, "beyond": 0.3}, "near_atoms_angstrom": {"Al246": [0.0, 0.0, 0.0], "Mo49": [-1.2, -0.99, -2.21], "Al222": [1.29, 0.76, 2.28], "Mo76": [-2.6, 0.79, 0.08], "Mo67": [2.65, -0.63, -0.03], "Mo64": [1.26, 1.06, -2.22], "Mo79": [-0.02, 2.77, -0.04], "Mo71": [0.3, -2.76, -0.17], "Mo59": [-1.38, 1.72, -2.13], "Mo54": [1.48, -1.64, -2.19], "Mo78": [2.45, 1.96, 0.11], "Mo65": [-2.41, -2.04, -0.06], "Al136": [-1.42, 1.81, 2.22], "O90": [-0.13, 1.02, 3.36], "Al160": [0.27, -3.05, 2.32], "O110": [2.31, 2.23, 2.26], "O191": [2.56, 0.01, 3.34]}}}, "electrons": {"HSE06": {"oxide_edges_nearest_the_defect_in_the_clean_stack_eV": {"valence": -3.56, "conduction": 1.88}, "bader_charges": {"Al246": 0.83, "Mo49": -0.11, "Al222": 1.75, "Mo76": -0.69, "Mo67": 0.02, "Mo64": -0.09, "Mo79": -0.09}, "their_changes_from_the_clean_stack": {"Mo49": -0.14, "Al222": -0.44, "Mo76": -0.09, "Mo67": -0.21, "Mo64": -0.14, "Mo79": -0.16}, "spin_on_the_near_atoms_muB": 0.0, "shift_of_the_oxide's_bands_eV_by_distance_from_that_interface": {"4 Å": -0.18, "7 Å": -0.16, "9 Å": -0.11, "12 Å": -0.08, "15 Å": -0.04}}, "LAK": {"oxide_edges_nearest_the_defect_in_the_clean_stack_eV": {"valence": -2.86, "conduction": 1.63}, "bader_charges": {"Al246": 0.8, "Mo49": -0.1, "Al222": 1.64, "Mo76": -0.62, "Mo67": 0.06, "Mo64": -0.07, "Mo79": -0.08}, "their_changes_from_the_clean_stack": {"Mo49": -0.13, "Al222": -0.56, "Mo76": -0.07, "Mo67": -0.19, "Mo64": -0.13, "Mo79": -0.15}, "spin_on_the_near_atoms_muB": 0.0, "shift_of_the_oxide's_bands_eV_by_distance_from_that_interface": {"4 Å": -0.17, "7 Å": -0.16, "9 Å": -0.11, "12 Å": -0.07, "15 Å": -0.03}}, "r²SCAN": {"oxide_edges_nearest_the_defect_in_the_clean_stack_eV": {"valence": -2.84, "conduction": 1.53}, "bader_charges": {"Al246": 0.84, "Mo49": -0.12, "Al222": 1.74, "Mo76": -0.68, "Mo67": 0.02, "Mo64": -0.09, "Mo79": -0.1}, "their_changes_from_the_clean_stack": {"Mo49": -0.14, "Al222": -0.45, "Mo76": -0.11, "Mo67": -0.21, "Mo64": -0.14, "Mo79": -0.16}, "spin_on_the_near_atoms_muB": 0.0, "shift_of_the_oxide's_bands_eV_by_distance_from_that_interface": {"4 Å": -0.16, "7 Å": -0.15, "9 Å": -0.1, "12 Å": -0.07, "15 Å": -0.03}}, "PBEsol": {"oxide_edges_nearest_the_defect_in_the_clean_stack_eV": {"valence": -2.52, "conduction": 1.1}, "bader_charges": {"Al246": 0.75, "Mo49": -0.11, "Al222": 1.77, "Mo76": -0.62, "Mo67": 0.02, "Mo64": -0.09, "Mo79": -0.07}, "their_changes_from_the_clean_stack": {"Mo49": -0.13, "Al222": -0.28, "Mo76": -0.11, "Mo67": -0.19, "Mo64": -0.13, "Mo79": -0.15}, "spin_on_the_near_atoms_muB": 0.0, "shift_of_the_oxide's_bands_eV_by_distance_from_that_interface": {"4 Å": -0.15, "7 Å": -0.13, "9 Å": -0.09, "12 Å": -0.06, "15 Å": -0.03}}}, "run_times": ["search of the defect's forms with the learned potential PET-MAD (245 atoms): 125 s on 16 vCPUs (Intel Xeon).", "relaxation with r²SCAN, 3 runs (245 atoms): 64 to 664 s each on 16 vCPUs (AMD EPYC, Intel Xeon, Intel Xeon Platinum 8375C).", "single point with r²SCAN, 4 runs (245 atoms): 315 to 2,448 s each on 16 vCPUs (AMD EPYC, Intel Xeon, Intel Xeon 6975P-C).", "relaxations with a learned potential, and not DFT (245 atoms): 10 s on one shared H100.", "single point with HSE06 (245 atoms): 140 s on one H200.", "single point with HSE06 (245 atoms): 185 s on one H100.", "single point with LAK, 2 runs (245 atoms): 856 to 3,624 s each on 16 vCPUs (AMD EPYC, Intel Xeon Platinum 8375C).", "single point with PBEsol, 2 runs (245 atoms): 399 to 1,150 s each on 16 vCPUs (AMD EPYC, AMD EPYC 9755)."]}